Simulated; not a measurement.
{"formula": "GaO(OH)", "space_group": "Pmn2_1", "property": "relaxed structure and formation energy", "method": {"name": "r²SCAN", "program": "dft", "known_error": "On oxides and halides in our tests, it missed measured formation enthalpies by 0.07 eV per atom and volumes by 1% on average. Its competing phases and elements may have used any of our builds. Put on one zero, their energies agreed within 0.13 meV per atom in nine of ten, but about one magnetic run in fifty ended in another state."}, "notes": ["A learned potential took the relaxation's first steps, and DFT finished it. No distortion of lower symmetry was looked for, except any that an order of spins or orbitals brings, so the crystal may be unstable against one.", "The hull is built from a list of measured and predicted phases of these elements, in the same method. Most of those were relaxed by a learned potential and then loosely by DFT, which in a few left the potential's cell as it was.", "The formation energy leaves out zero-point energy, which matters with so much hydrogen.", "A label such as O1 counts that element's sites, in the structure's order.", "The formation energy is relative to α-Ga, O₂ molecules and H₂ molecules.", "A real form can lie above another if it is made at high pressure or temperature. DFT can also misrank two forms, as r²SCAN puts rutile above anatase, and hcp Co above bcc.", "The gap in r²SCAN is typically 20 to 30% too narrow, by our tests."], "structure": {"cell": {"a": 2.958, "b": 4.346, "c": 4.905}, "sites": [["Ga", "2a", 0, 0.2216, 0], ["O", "2a", 0, 0.0068, 0.3473], ["O", "2a", 0, 0.4983, 0.642], ["H", "2a", 0, 0.3117, 0.5184]], "relaxed_in": "r²SCAN", "before_relaxation": {"source": "a calculated one from the Materials Project", "space_group": "Pmn2_1", "cell": {"a": 2.965, "b": 4.334, "c": 4.9}, "sites": [["Ga", "2a", 0, 0.2248, 0], ["O", "2a", 0, 0.0088, 0.349], ["O", "2a", 0, 0.495, 0.6418], ["H", "2a", 0, 0.3051, 0.5175]]}}, "values": {"formation_energy_eV_per_atom": -1.709, "energy_above_hull_meV_per_atom": 14, "cohesive_energy_eV_per_atom": 4.42, "band_gap_eV": 4.09, "gap_is_direct": false, "least_direct_gap_eV": 4.1, "density_g_per_cm3": 5.41, "volume_Å3_per_atom": 7.88, "magnetic_order": "none", "dimensions_of_bonding": 3, "is_polar": true, "nearest_neighbours_Å": {"O–H": 1.01, "Ga–O": 1.93}, "neighbours": {"Ga": "6 O at 1.93 to 2.13 Å [GaO₆ octahedron, uneven bonds, angles 83 to 100°]", "O1": "1 H at 1.57 Å (bonded to another atom) and 3 Ga (2 at 1.93 and 1 at 1.94 Å)", "O2": "1 H at 1.01 Å and 3 Ga (2 at 2.04 and 1 at 2.13 Å)", "H": "1 O at 1.01 Å, facing 1 O at 1.57 Å (O–H···O 176°)"}, "shortest_distances_of_other_pairs_Å": {"Ga–Ga": 2.96}, "lowest_mixture_of_other_formulas": [{"formula": "Ga(OH)3", "space_group": "R-3", "share_of_atoms": 0.583, "formation_energy_eV_per_atom": -1.44, "structure_is_from": "the Materials Project"}, {"formula": "Ga2O3", "space_group": "C2/m", "share_of_atoms": 0.417, "formation_energy_eV_per_atom": -2.087, "structure_is_from": "the Materials Project"}], "energy_above_that_mixture_meV_per_atom": 1}, "measured": ["Measured on GaHO2 (Pnma): band gap 4.9 eV (nanostructure, UV-vis absorption).", "Measured on Ga2O3H2O (orthorhombic, Pnma): density 5.2 g/cm³.", "Measured on GaO(OH) (orthorhombic, Pnma): density 5.23 g/cm³ (298 K).", "Measured on GaHO2 (Pnma): formation enthalpy -705.1 kJ/mol (powder, from solubility measurements and heat-capacity entropy).", "Measured on GaHO2 (Pnma): formation enthalpy -705.1 kJ/mol, or -1.827 eV/atom (powder, from solubility measurements and heat-capacity entropy).", "Measured on GaO(OH) (α, Pnma): optical gap 5.27 eV (direct allowed transition, sol-gel dip-coated film on quartz, UV-VIS absorption).", "Measured on GaO(OH) (α, orthorhombic, Pnma): optical gap 5.27 eV (direct allowed, sol-gel film on quartz annealed at 300 C, UV-VIS absorption).", "Measured on GaHO2 (Pnma): volume 8.22 Å³/atom (293 K, diffraction).", "Measured on GaHO2 (Pnma): volume 8.19 Å³/atom (diffraction)."], "notes_on_the_results": {"notes": ["Through its 6 O, Ga shares edges with 2 Ga, and corners with 8 Ga (Ga–O–Ga 126 to 128°).", "The crystal lies 14 meV per atom above another structure of this formula, a measured one (COD 2106422) in space group Pnma. That structure has a formation energy of −1.723 eV per atom and 8.2 Å³ per atom, and is listed with 16 atoms in its primitive cell. On its own mesh of k-points, that structure's gap is 4.3 eV in r²SCAN.", "The relaxed crystal is itself among the listed phases, one from the Materials Project, and the Materials Project or the COD lists a sample in its space group.", "No moments survive from a start with parallel spins.", "The band gap is indirect, from a point near k = (0.04, 0.5, 0) to Γ. The least direct gap lies at Γ. Here k is in the reciprocal axes of the conventional cell."]}, "run_times": {"relaxation_and_ground_state": ["r²SCAN single point, 2 runs (8 atoms): 12 s (144 k-points, spin-polarised) and 21 s (600 k-points) on 4 vCPUs.", "r²SCAN relaxation (8 atoms, 144 k-points, 8 steps): 7 s on 4 vCPUs (AMD EPYC 9R45).", "r²SCAN single point with band energies, 3 runs (8 atoms, 144 k-points): from 4 s (bands at 15 k-points) to 19 s (bands at 174 k-points) on 4 vCPUs (Intel Xeon), summing to 28 s.", "Together these used 4.5 vCPU-minutes."]}}